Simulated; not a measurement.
{"formula": "Na2BaTi2Si4O14", "space_group": "Ima2", "property": "piezoelectric response", "method": {"name": "r²SCAN, from the Berry phases and stresses of strained cells, the Born charges and the vibrations at Γ, at 0 K", "program": "dft", "known_error": "In our tests of r²SCAN on three crystals like wurtzite, d₃₃ was 2 to 20% from the measured one, and a soft crystal's coefficients, or those whose electrons' and atoms' parts largely cancel, can be much further off."}, "notes": ["The remaining notes are on the crystal's structure and ground state.", "In a wide-gap oxide of Ti, V, Nb, Ta, Mo or W, the gap in r²SCAN is typically 0 to 15% below the measured edge of absorption, by our tests."], "structure": {"cell": {"a": 10.413, "b": 13.918, "c": 8.1}, "sites": [["Na", "4a", 0, 0, 0], ["Na", "4b", 0.25, 0.1509, 0.0064], ["Ba", "4b", 0.25, 0.7489, 0.5015], ["Ti", "4b", 0.25, 0.5316, 0.7725], ["Ti", "4b", 0.25, 0.5333, 0.2747], ["Si", "8c", 0.0297, 0.1445, 0.2962], ["Si", "8c", 0.0298, 0.1452, 0.6925], ["O", "4b", 0.25, 0.5343, 0.9838], ["O", "4b", 0.25, 0.5474, 0.4856], ["O", "8c", 0.0367, 0.1409, 0.4943], ["O", "8c", 0.0892, 0.2492, 0.2422], ["O", "8c", 0.1173, 0.0659, 0.7809], ["O", "8c", 0.1192, 0.0647, 0.2121], ["O", "8c", 0.1188, 0.6387, 0.7383], ["O", "8c", 0.1191, 0.6405, 0.2478]], "relaxed_in": "r²SCAN", "starting_structure": "a calculated one from the Materials Project"}, "values": {"largest_longitudinal_e_C_per_m2": null, "largest_longitudinal_d_pC_per_N": null, "largest_shear_d_pC_per_N": null, "size_of_hydrostatic_d_pC_per_N": null, "largest_longitudinal_g_mV_m_per_N": null, "largest_thickness_coupling_k2_percent": null, "largest_shear_thickness_coupling_k2_percent": null, "largest_clamped_film_e31f_C_per_m2": null, "largest_harvesting_figure_GPa": null, "e_C_per_m2": null, "d_pC_per_N": null}, "ground_state": {"method": "r²SCAN", "program": "dft", "energy_above_hull_meV_per_atom": 15, "magnetic_order": "none"}, "notes_on_the_results": {"notes": ["No reliable coefficients were found. A vibration at Γ is imaginary, at 80i cm⁻¹, so in r²SCAN the crystal would distort, unless zero-point motion or heat holds it. The response to a strain is given only at a minimum. That vibration's kinetic energy is 93% O. Moving the atoms along the vibration at 80i cm⁻¹ would lower the space group to Cm."]}, "run_times": {"this_property": ["r²SCAN DFPT Γ-point phonons, permittivity and Born charges with their ground state (46 atoms, 3×3×3 k-mesh, further k-points of its own for the field's response): 7.5 min on 16 vCPUs (Intel Xeon)."]}}